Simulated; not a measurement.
{"material": "amorphous Ti₀.₉Sm₀.₁O₁.₁₉N₀.₅₁ on monolayer MoS₂", "family": "amorphous insulators on monolayer channels", "design": {"channel": "MoS2", "host": "Ti", "guest": "Sm", "share": 0.1, "nitrogen": 0.3}, "what": "one cell of amorphous Ti₀.₉Sm₀.₁O₁.₁₉N₀.₅₁", "formula": "Sm4Ti35N20O46", "method": "Quenched from the melt with the learned potential PET-MAD, which also gave the vibrations, and relaxed with its cell in r²SCAN (our DFT code). The gap with vibrations is from one snapshot, so its difference from the gap at rest is noisy. A gap is at Γ. It passes over one filled level for every 20 anions, and up to as many empty ones that are spread over fewer than ten atoms. Our DFT code is version 0.2.0, and VASP is version 6.6.1, in our patched build r10. PET-MAD gives forces in two ways, as the gradient of its energy and by a quicker direct prediction, which needn't agree with it. This cell was quenched with the gradient, and the glasses in the method's own check against measurements with the direct forces. The optical permittivity is from r²SCAN in VASP.", "check_against_measurements": {"summary": "This method failed its check, against 20 barriers for holes by photoemission on MoS₂ and WS₂ of one or more layers. A change of insulator was 1.31 eV off (root mean square), where 0.5 was allowed and predicting no change gives 1.28. The values were 1.0 eV off, and the worst, one each of TiO₂ and ZnO, 2.5 eV. Three changes of channel on silica were 0.95 eV off, against 0.57. Six conduction edges by internal photoemission were from 0.4 eV too low to 1.4 eV too high. These figures are from before hydrogen was tethered to the anions in the melt. The channel's gap, which the barrier for electrons subtracts, is unchecked, as are the density, the permittivity and the bonds.", "properties": {}}, "known_limit": "Where our DFT code holds a lanthanide's 4f shell in the core, it uses pslibrary's PAW files with an added f projector. That projector was set by agreement with VASP, so a repeat in VASP isn't wholly independent.", "caveats": ["The learned potential treated Sm as Y. DFT has Sm with its 4f shell in the core, so the edges leave out any 4f levels.", "By our own rule, a cell is partly crystallised if its cations' strongest Bragg peak is over half a perfect crystal's. Glassy ones have 0.15 to 0.4 of it, and some lie between.", "The hybrid's gaps of these glasses can miss those of real films by about 2 eV either way. Silica's is 9.9 eV against a measured 8.9 (Afanas'ev and Stesmans, 2000)."], "quench_ps": 13.8, "partly_crystallised": false, "density_g_cm3": 3.962, "optical_permittivity_zz": 5.916, "gap_ev": {"r2scan": 2.444, "hse06": 3.352, "dielectric_dependent_pbe0": 3.454, "dielectric_dependent_pbe0_with_vibrations": 3.195}, "cations": {"Sm": {"anions_around": 6.75, "median_bond_angstrom": 2.422}, "Ti": {"anions_around": 5.143, "median_bond_angstrom": 1.945}}, "largest_force_left_ev_angstrom": 0.051, "structure_from_learned_potential": {"lattice_angstrom": [[11.15, 0.0, 0.0], [0.0, 11.15, 0.0], [0.0, 0.0, 11.15]], "sites_fractional": [["O", 0.296, 0.406, 0.9696], ["Sm", 0.4354, 0.7951, 0.4601], ["Ti", 0.713, 0.6913, 0.9933], ["Ti", 0.5016, 0.8118, 0.7777], ["Ti", 0.6414, 0.5205, 0.4576], ["Ti", 0.4139, 0.5397, 0.6605], ["N", 0.399, 0.8549, 0.6511], ["O", 0.6046, 0.8118, 0.9457], ["O", 0.9407, 0.167, 0.1997], ["N", 0.8499, 0.2619, 0.9514], ["O", 0.7694, 0.4928, 0.5808], ["O", 0.8705, 0.6662, 0.7803], ["Ti", 0.9671, 0.2463, 0.8322], ["Ti", 0.8034, 0.8626, 0.4413], ["N", 0.5053, 0.1438, 0.5722], ["Ti", 0.8939, 0.3875, 0.5898], ["Sm", 0.7322, 0.4069, 0.8778], ["Ti", 0.2448, 0.6801, 0.1758], ["Sm", 0.4417, 0.5419, 0.9631], ["Ti", 0.1336, 0.4458, 0.9885], ["O", 0.5076, 0.5991, 0.4016], ["O", 0.1062, 0.7719, 0.1708], ["O", 0.1682, 0.1091, 0.0177], ["N", 0.7768, 0.3911, 0.2072], ["N", 0.7497, 0.0061, 0.0314], ["Ti", 0.3644, 0.5069, 0.3754], ["Ti", 0.9554, 0.829, 0.1887], ["O", 0.3917, 0.4191, 0.528], ["O", 0.4179, 0.1989, 0.1343], ["Ti", 0.222, 0.0501, 0.4218], ["N", 0.3732, 0.1927, 0.76], ["O", 0.7517, 0.5921, 0.3544], ["Ti", 0.1766, 0.4763, 0.5607], ["O", 0.0031, 0.9674, 0.093], ["O", 0.0654, 0.772, 0.6388], ["Ti", 0.9671, 0.6695, 0.9232], ["O", 0.0079, 0.5064, 0.5471], ["Ti", 0.7422, 0.2751, 0.3455], ["Ti", 0.363, 0.2281, 0.5784], ["O", 0.0543, 0.0743, 0.4176], ["O", 0.8942, 0.3862, 0.7541], ["O", 0.9602, 0.5423, 0.2816], ["N", 0.6905, 0.0782, 0.6975], ["Ti", 0.8781, 0.9339, 0.9591], ["Ti", 0.8762, 0.2859, 0.1098], ["N", 0.8158, 0.7232, 0.5541], ["N", 0.1045, 0.5847, 0.8987], ["O", 0.6254, 0.3665, 0.4158], ["O", 0.0432, 0.822, 0.8968], ["Ti", 0.561, 0.2452, 0.0698], ["O", 0.2289, 0.0701, 0.2476], ["O", 0.3146, 0.6649, 0.3269], ["N", 0.8746, 0.9567, 0.5673], ["O", 0.9261, 0.1912, 0.6429], ["O", 0.8093, 0.9141, 0.2676], ["Ti", 0.2747, 0.3188, 0.8148], ["O", 0.625, 0.8918, 0.4635], ["Ti", 0.9148, 0.135, 0.4782], ["Ti", 0.3445, 0.0064, 0.7188], ["O", 0.6441, 0.7863, 0.7011], ["O", 0.5721, 0.5844, 0.6125], ["O", 0.1918, 0.4574, 0.3952], ["Ti", 0.8097, 0.5422, 0.1838], ["N", 0.2677, 0.6053, 0.6089], ["N", 0.8656, 0.7751, 0.05], ["N", 0.9711, 0.0643, 0.8522], ["O", 0.5618, 0.9801, 0.1505], ["O", 0.2596, 0.0876, 0.5853], ["O", 0.3918, 0.3993, 0.2631], ["O", 0.3531, 0.6876, 0.061], ["Ti", 0.5596, 0.1803, 0.7603], ["Ti", 0.5839, 0.983, 0.9853], ["Ti", 0.7148, 0.6449, 0.6921], ["Ti", 0.3171, 0.2455, 0.2483], ["O", 0.3992, 0.4396, 0.7815], ["N", 0.1844, 0.5257, 0.1497], ["O", 0.8323, 0.893, 0.8009], ["O", 0.0038, 0.3932, 0.0994], ["N", 0.938, 0.7687, 0.3615], ["N", 0.7477, 0.1108, 0.4093], ["O", 0.6853, 0.1959, 0.1845], ["O", 0.6596, 0.6254, 0.1239], ["N", 0.5773, 0.151, 0.9379], ["Ti", 0.8486, 0.0421, 0.7138], ["Ti", 0.9068, 0.628, 0.4298], ["Sm", 0.2101, 0.7435, 0.7663], ["Ti", 0.0929, 0.44, 0.2453], ["N", 0.8845, 0.3005, 0.4366], ["O", 0.6564, 0.5939, 0.8545], ["O", 0.4771, 0.9687, 0.8378], ["O", 0.8454, 0.5561, 0.0053], ["N", 0.2243, 0.9471, 0.8079], ["O", 0.2105, 0.3429, 0.6522], ["Ti", 0.6394, 0.0511, 0.5364], ["Ti", 0.1095, 0.9888, 0.9159], ["N", 0.1119, 0.3118, 0.8745], ["O", 0.1602, 0.2789, 0.2105], ["Ti", 0.0987, 0.1119, 0.1608], ["O", 0.2929, 0.9115, 0.4135], ["Ti", 0.7109, 0.0272, 0.196], ["Ti", 0.9173, 0.8009, 0.6703], ["O", 0.4107, 0.6702, 0.8053], ["O", 0.5726, 0.3955, 0.009], ["O", 0.6219, 0.3218, 0.743], ["O", 0.3229, 0.2, 0.407]]}, "structure_after_r2scan": {"lattice_angstrom": [[11.048, -0.017, -0.054], [-0.017, 11.929, 0.003], [-0.054, 0.003, 10.472]], "sites_fractional": [["O", 0.2717, 0.3907, 0.9568], ["Sm", 0.4545, 0.8096, 0.4837], ["Ti", 0.7226, 0.6883, 0.9967], ["Ti", 0.4863, 0.8042, 0.8073], ["Ti", 0.5894, 0.5044, 0.4707], ["Ti", 0.4032, 0.5497, 0.6711], ["N", 0.3622, 0.8445, 0.678], ["O", 0.6156, 0.8142, 0.962], ["O", 0.9105, 0.1871, 0.1938], ["N", 0.8744, 0.309, 0.9216], ["O", 0.7049, 0.5093, 0.6334], ["O", 0.8064, 0.6861, 0.8023], ["Ti", 0.9606, 0.2605, 0.7806], ["Ti", 0.8152, 0.8592, 0.4406], ["N", 0.4952, 0.0962, 0.5804], ["Ti", 0.8416, 0.418, 0.5309], ["Sm", 0.7028, 0.4113, 0.8383], ["Ti", 0.261, 0.6923, 0.1973], ["Sm", 0.424, 0.5303, 0.9922], ["Ti", 0.1169, 0.4412, 0.9355], ["O", 0.5305, 0.5433, 0.3201], ["O", 0.1016, 0.7517, 0.1381], ["O", 0.1195, 0.1824, 0.0244], ["N", 0.7922, 0.4, 0.1864], ["N", 0.7563, 0.0181, 0.0435], ["Ti", 0.3622, 0.5071, 0.3465], ["Ti", 0.9634, 0.8487, 0.1971], ["O", 0.4368, 0.4564, 0.5141], ["O", 0.3949, 0.1928, 0.1018], ["Ti", 0.2264, 0.0311, 0.3954], ["N", 0.3624, 0.1758, 0.7738], ["O", 0.7983, 0.5484, 0.4033], ["Ti", 0.1511, 0.4432, 0.5927], ["O", 0.0246, 0.9821, 0.0849], ["O", 0.0314, 0.7192, 0.6092], ["Ti", 0.011, 0.6875, 0.9939], ["O", 0.9905, 0.4971, 0.5543], ["Ti", 0.7504, 0.2847, 0.3223], ["Ti", 0.3469, 0.1745, 0.5805], ["O", 0.0555, 0.0745, 0.3716], ["O", 0.852, 0.3449, 0.6832], ["O", 0.9977, 0.55, 0.2902], ["N", 0.7087, 0.0803, 0.6852], ["Ti", 0.8789, 0.9475, 0.9645], ["Ti", 0.9049, 0.317, 0.0915], ["N", 0.8013, 0.7229, 0.5559], ["N", 0.129, 0.5941, 0.9207], ["O", 0.6745, 0.3657, 0.4441], ["O", 0.0163, 0.7862, 0.8533], ["Ti", 0.5471, 0.2354, 0.059], ["O", 0.2275, 0.0732, 0.2192], ["O", 0.3403, 0.6716, 0.3581], ["N", 0.9011, 0.9248, 0.5713], ["O", 0.9552, 0.1567, 0.6216], ["O", 0.8411, 0.9434, 0.2806], ["Ti", 0.2977, 0.318, 0.7914], ["O", 0.644, 0.9055, 0.4527], ["Ti", 0.9236, 0.1512, 0.4497], ["Ti", 0.3265, 0.9886, 0.7507], ["O", 0.6039, 0.8007, 0.6951], ["O", 0.5308, 0.6359, 0.5729], ["O", 0.2003, 0.4515, 0.4177], ["Ti", 0.8273, 0.5495, 0.2157], ["N", 0.2398, 0.5626, 0.6432], ["N", 0.8729, 0.8047, 0.0626], ["N", 0.9625, 0.0785, 0.8526], ["O", 0.5741, 0.9857, 0.1764], ["O", 0.2436, 0.0546, 0.5834], ["O", 0.3911, 0.367, 0.268], ["O", 0.3699, 0.7056, 0.0821], ["Ti", 0.559, 0.1543, 0.7578], ["Ti", 0.5915, 0.9746, 0.0027], ["Ti", 0.6936, 0.6653, 0.6736], ["Ti", 0.3158, 0.2359, 0.2412], ["O", 0.4213, 0.4359, 0.7829], ["N", 0.2498, 0.5335, 0.1912], ["O", 0.8237, 0.9041, 0.8058], ["O", 0.0408, 0.4099, 0.0934], ["N", 0.9338, 0.7597, 0.3492], ["N", 0.7557, 0.1269, 0.4005], ["O", 0.6582, 0.2022, 0.1926], ["O", 0.6997, 0.6416, 0.159], ["N", 0.585, 0.1305, 0.9377], ["Ti", 0.8654, 0.0315, 0.7022], ["Ti", 0.938, 0.646, 0.4649], ["Sm", 0.1934, 0.7342, 0.758], ["Ti", 0.1198, 0.4521, 0.2573], ["N", 0.9024, 0.3047, 0.4205], ["O", 0.6269, 0.5866, 0.9073], ["O", 0.4639, 0.9542, 0.8645], ["O", 0.8824, 0.5897, 0.0346], ["N", 0.2034, 0.9505, 0.8481], ["O", 0.2686, 0.3187, 0.6105], ["Ti", 0.6455, 0.0533, 0.525], ["Ti", 0.1045, 0.0473, 0.9398], ["N", 0.1042, 0.3554, 0.7746], ["O", 0.1495, 0.2801, 0.2503], ["Ti", 0.0794, 0.1407, 0.1897], ["O", 0.2922, 0.9002, 0.386], ["Ti", 0.7215, 0.0479, 0.2176], ["Ti", 0.9078, 0.7892, 0.6997], ["O", 0.404, 0.6586, 0.8146], ["O", 0.5586, 0.3771, 0.0013], ["O", 0.5968, 0.2911, 0.7273], ["O", 0.3355, 0.1633, 0.398]]}, "run_times": ["r²SCAN and HSE06 on the channel in our DFT code, 2 runs (3 to 12 atoms): 8 to 30 s each on 16 vCPUs (AMD EPYC, Intel Xeon).", "melt and quench of the film with PET-MAD, 16 runs (122 atoms): 1,576 to 4,232 s each on 4 vCPUs (AMD EPYC).", "relaxation of the sheet on the film with PET-MAD and D3, 16 runs (158 atoms): 434 to 843 s each on 4 vCPUs (AMD EPYC).", "r²SCAN+rVV10 relaxation of the stack in our DFT code, 16 runs (158 atoms): 72 to 212 s each on 16 vCPUs (AMD EPYC, Intel Xeon).", "melt, quench and vibrations of the glass with PET-MAD, on its energy's gradient, 6 runs (105 atoms): 2,290 to 3,700 s each on 4 vCPUs (AMD EPYC, Intel Xeon).", "r²SCAN relaxation of the glass in our DFT code, 6 runs (105 atoms): 213 to 649 s each on 16 vCPUs (AMD EPYC, Intel Xeon).", "levels of the glass in our DFT code, once with HSE06 and twice with dielectric-dependent PBE0, 6 runs (105 atoms): 326 to 633 s each on 16 vCPUs (AMD EPYC, Intel Xeon)."]}